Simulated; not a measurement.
{"formula": "RbMnBr3", "space_group": "P6_3/mmc", "property": "refractive index and optical absorption", "method": {"name": "r²SCAN+U+rVV10 by independent particles, moved to HSE06's gap, without excitons, local fields, phonons or spin–orbit coupling", "program": "dft", "known_error": "We have no test on magnets, and in our tests on 54 other crystals with direct gaps over 1.2 eV, it missed the refractive index measured below the gap by 3% on average."}, "notes": ["In a magnet one shift for all transitions is crude, and those within an ion's own shell, which colour many such crystals, are missing.", "The onsets share the error of HSE06's gap. We have no test on such salts of divalent manganese, and in our tests on ten ionic halides without moments, to which it gave 4 to 6 eV, HSE06 was 1.1 to 2.6 eV narrower than the measured band gap.", "The remaining notes are on the crystal's structure and ground state.", "In our tests on five chlorides and bromides, the gap in r²SCAN with a U was up to 1.5 eV too narrow.", "r²SCAN+U+rVV10 can choose the wrong magnetic order, or give one to a crystal that really has none."], "caution": "Some of these results are doubtful; see the notes after them.", "values": {"refractive_index_at_long_wavelengths": 1.83, "electronic_permittivity": 3.34, "refractive_index_at_589_nm": 1.87, "refractive_index_at_589_nm_by_polarisation": {"across c": 1.86, "along c": 1.88}, "birefringence_at_long_wavelengths": 0.014, "birefringence_at_589_nm": 0.015, "abbe_number": 30, "onset_of_direct_absorption_at_1_per_μm_eV": 4.71, "onset_above_band_gap_eV": 0.08, "onset_of_direct_absorption_at_10_per_μm_eV": 4.94, "direct_absorption_at_589_nm_per_μm": 0, "efficiency_of_an_ideal_solar_cell_0.5_μm_thick_by_direct_absorption_percent": 0.0}, "structure": {"cell": {"a": 7.427, "c": 6.399}, "sites": [["Rb", "2c", "1/3", "2/3", 0.25], ["Mn", "2a", 0, 0, 0], ["Br", "6h", 0.8331, 0.6662, 0.25]], "relaxed_in": "r²SCAN+U+rVV10 (U = 1.7 eV on Mn)", "starting_structure": "a calculated one from the Materials Project"}, "ground_state": {"method": "r²SCAN+U+rVV10", "program": "dft", "energy_above_hull_meV_per_atom": 0, "magnetic_order": "antiferromagnetic"}, "notes_on_the_results": {"notes": ["Every transition is moved up by 0.65 eV, which makes the least direct gap 4.64 eV, as in HSE06. That is also its band gap.", "The transition across r²SCAN+U+rVV10's least direct gap is forbidden or nearly so: its Kane energy 2|p|²/m is under 0.01 eV. The first transition at that point whose mean Kane energy is 1 eV or more lies 0.82 eV higher.", "Some polarisation reaches 1 per μm at 4.70 eV, and at 4.90 eV all of them do, a spread of 0.20 eV. By axis, it is first reached at 4.71 eV across c and 4.90 eV along c.", "Up to 12 eV, the mean ε₂, smoothed, has peaks of 0.90 at 5.0 eV, 2.3 at 5.8 eV, 2.6 at 6.4 eV and 4.9 at 9.0 eV.", "The order of its spins splits polarisations that the given structure makes alike, so the spread of the onsets is unsure, and the birefringence may owe something to that order."]}, "run_times": {"this_property": ["HSE06 single point with band energies (20 atoms, 8 k-points, bands at 6 k-points, spin-polarised): 55 s on 16 vCPUs (Intel Xeon).", "r²SCAN+U+rVV10 single point with independent-particle optics, 2 runs (20 atoms, 64 k-points, spin-polarised): 31 s (1 k-point for the optics, 71 empty bands) and 13 min (127 empty bands) on 16 vCPUs (AMD EPYC).", "Together these used 3.7 vCPU-hours."]}}